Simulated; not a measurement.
{"formula": "UI2Br4", "space_group": "P-1", "property": "refractive index and optical absorption", "method": {"name": "r²SCAN with spin–orbit coupling, by independent particles, with the shift that would give HSE06's gap without the coupling, and without excitons, local fields or phonons", "program": "dft", "known_error": "In our tests it missed 15 measured gaps of compounds of Tl, Pb or Bi by 0.4 eV on average, mostly too low, and eight refractive indices were 4% too high."}, "notes": ["Each transition is smeared by 0.1 eV, which limits how well an onset is placed.", "The onsets rest on HSE06's gap, which is too narrow in such crystals, and leave out excitons, which lower a real edge and so take back much of that error, or reverse it. In our two tests, that gap lay 0.3 and 0.4 eV above the measured edge of absorption.", "The remaining notes are on the crystal's structure and ground state.", "The ground state's two gaps alone don't show whether spin–orbit coupling has inverted the bands.", "Where empty 5f levels set the gap, that in r²SCAN+rVV10 can be far narrower than a hybrid functional's, and we haven't tested it against measurement.", "With spin–orbit coupling a gap in r²SCAN+rVV10 is usually too narrow, unless the bands are inverted, so it needn't be nearer the real one than the gap without."], "caution": "Some of these results are doubtful; see the notes after them.", "structure": {"cell": {"a": 7.031, "b": 6.691, "c": 7.595, "alpha": 90.27, "beta": 61.6, "gamma": 60.48}, "sites": [["U", "1a", 0, 0, 0], ["I", "2i", 0.1516, 0.104, 0.2574], ["Br", "2i", 0.1666, 0.2269, 0.7524], ["Br", "2i", 0.4657, 0.5953, 0.7643]], "relaxed_in": "r²SCAN+rVV10", "starting_structure": "a guess, made by putting other elements into another crystal's structure, and relaxing or resizing it with learned potentials"}, "values": {"refractive_index_at_long_wavelengths": 2.33, "electronic_permittivity": 5.44, "refractive_index_at_589_nm": 2.74, "refractive_index_at_589_nm_by_polarisation": {"at 28° from b": 2.67, "at 64° from b": 2.75, "at 24° from c": 2.81}, "birefringence_at_long_wavelengths": 0.31, "birefringence_at_589_nm": 0.144, "abbe_number": null, "onset_of_direct_absorption_at_1_per_μm_eV": 1.57, "onset_above_band_gap_eV": 0.08, "onset_of_direct_absorption_at_10_per_μm_eV": 2.15, "direct_absorption_at_589_nm_per_μm": 8.3, "efficiency_of_an_ideal_solar_cell_0.5_μm_thick_by_direct_absorption_percent": 29.0}, "ground_state": {"method": "r²SCAN+rVV10", "program": "dft", "energy_above_hull_meV_per_atom": 99, "magnetic_order": "none"}, "notes_on_the_results": {"notes": ["Every transition is moved up by 1.06 eV, which without the coupling would make the least direct gap 1.77 eV, as in HSE06. The coupling narrows r²SCAN's least direct gap by 0.20 eV, to 0.51 eV, which the shift makes 1.57 eV. It narrows r²SCAN's band gap by 0.24 eV, and the same change turns the 1.72 eV in HSE06 into 1.49 eV.", "Some polarisation reaches 1 per μm at 1.57 eV, and at 1.70 eV all of them do, a spread of 0.14 eV. The first polarisation lies at 20° from c and the last at 57° from b, 89° apart.", "Up to 9 eV, the mean ε₂, smoothed by 0.1 eV, has peaks of 1.7 at 1.7 eV, 4.9 at 3.0 eV and 4.5 at 6.4 eV.", "Light of 589 nm lies above the direct gap, so the index there is the real part of a complex one, which we haven't tested and which can change fast with the wavelength. The mean index rises by 0.4382 from 656 to 486 nm, for an Abbe number of 4.0, which doesn't count, since the crystal absorbs at or near those wavelengths.", "Sunlight (AM1.5G) offers 29.5 mA/cm² above the band gap of 1.49 eV, of which a film 500 nm thick on a mirror, with no reflection at its front, absorbs 26.6 by direct transitions. With only the radiative loss of a perfect absorber with that gap, a film's efficiency would be 29.0%. That is as uncertain as the absorption near the edge.", "Without the coupling, by the same functional and shift, absorption would reach 1 per μm at 1.96 eV, which is 0.24 eV above its band gap of 1.72 eV; the spread between polarisations would be 0.19 eV; at 589 nm the absorption would be 7.7 per μm and the index 3.07; a film's efficiency would be 22.1%.", "With an empty 5f shell, the real absorption can begin far under HSE06's gap. UO₃'s begins about 1 eV under it (Wei et al., Chem. Sci. 16, 6744, 2025), and uranyl salts absorb from 2.5 eV (Skrodzki et al., Sci. Rep. 8, 11629, 2018), though our HSE06 gives UO₂F₂ a gap of 5.0 eV. The shift exceeds the unshifted direct gap with the coupling, so the strength of the absorption near the edge is uncertain. r²SCAN misplaces the f levels of uranium, so the transitions from or to them are unreliable.", "HSE06's own gap with the coupling is 1.38 eV, where this spectrum takes 1.49.", "The remaining notes are on the crystal's structure and ground state.", "The crystal's relaxation moved far from the starting structure."]}, "run_times": {"this_property": ["r²SCAN single point, 2 runs (7 atoms): 12 s (48 k-points) and 29 s (168 k-points) on 4 vCPUs (Intel Xeon).", "r²SCAN single point with band energies (7 atoms, 90 k-points, bands at 260 k-points): 19 s on 16 vCPUs (Intel Xeon).", "r²SCAN single point with band energies, 2 runs (7 atoms, 90 k-points): 23 s (bands at 30 k-points) and 29 s (bands at 54 k-points) on 4 vCPUs (Intel Xeon).", "HSE06 single point with band energies (7 atoms, 60 k-points, bands at 7 k-points): 3.2 min on 16 vCPUs (Intel Xeon).", "r²SCAN+SOC single point with band energies (7 atoms, 60 k-points, with a search for the band edges over many further k-points): 14 s on 16 vCPUs (Intel Xeon).", "r²SCAN+SOC ground state and band symmetries (7 atoms, 4×4×4 k-mesh): 60 s on 16 vCPUs (Intel Xeon).", "r²SCAN+SOC single point with independent-particle optics (7 atoms, 5×5×5 k-mesh, 10×10×10 k-mesh for the optics, 114 empty bands): 22 min on 32 vCPUs (Intel Xeon).", "r²SCAN single point with independent-particle optics (7 atoms, 5×5×5 k-mesh, 10×10×10 k-mesh for the optics, 95 bands): 65 s on 16 vCPUs (Intel Xeon).", "r²SCAN single point with independent-particle optics (7 atoms, 150 k-points, 95 bands, k·p interpolation between the k-points): 54 s on 4 vCPUs (AMD EPYC).", "Together these used 14 vCPU-hours."]}}